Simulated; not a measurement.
{"formula": "Sr2P", "space_group": "R-3m", "property": "one free layer's structure and bands, and the energy to peel it off the crystal", "method": {"name": "r²SCAN+rVV10", "program": "our DFT code", "known_error": "Layers with moments or a Hubbard U are all but untested against measurement, and in our tests of r²SCAN+rVV10 on others its exfoliation energies lay within the wide scatter of measurements for three crystals and 35% under the one measurement for a fourth, and of gapless layers only graphene has been compared, whose work function it put 0.3 eV too low."}, "notes": ["The layer's values leave out spin–orbit coupling.", "The free layer keeps the order of spins that it has within the crystal, and no other was tried.", "r²SCAN can give a metal moments that the real one lacks, so the layer's may be false, and so may the bands that it has with them.", "The layer was relaxed with about 14 Å of vacuum between its images, keeping its symmetry, and wasn't tested for distortions or unstable vibrations. Its cell is converged to about 0.3% by its stress, with any steps made between relaxations in fixed cells.", "The space group and the ground state are the bulk crystal's, as are the sizes of the errors in the later notes, though their warnings about the method hold for the layer too."], "caution": "Some of these results are doubtful; see the notes after them.", "values": {"exfoliation_energy_meV_per_Å2": 44.0, "exfoliation_energy_meV_per_atom": 254, "layer_band_gap_eV": 0.0, "layer_states_at_fermi_level_per_eV_per_atom": 0.6, "layer_work_function_eV": 3.15, "layer_magnetic_order": "ferromagnetic", "layer_net_moment_μB_per_formula_unit": 0.76, "layer_thickness_between_outermost_nuclei_Å": 3.14, "layer_strain_when_freed_percent": -0.7, "layer_spacing_in_the_crystal_Å": 7.06, "shortest_contact_between_layers_Å": 4.74}, "structure": {"free_layer": {"layer_group_in_its_standard_setting": "p-3m1", "cell": {"a": 4.44, "b": 4.44, "gamma": 120.0}, "columns": ["element", "x", "y", "height_Å"], "atoms": [["Sr", 0.3333, 0.6667, -1.571], ["Sr", 0.6667, 0.3333, 1.571], ["P", 0.0, 0.0, 0.0]], "relaxed_in": "r²SCAN+rVV10"}, "bulk_crystal": {"cell": {"a": 4.47, "c": 21.189}, "sites": [["Sr", "6c", 0, 0, 0.2604], ["P", "3a", 0, 0, 0]], "relaxed_in": "r²SCAN+rVV10", "starting_structure": "a calculated one from the Open Quantum Materials Database"}}, "ground_state": {"method": "r²SCAN+rVV10", "program": "our DFT code", "energy_above_hull_meV_per_atom": 69, "magnetic_order": "ferromagnetic", "kind_of_order_is_decided_in_this_method": false}, "notes_on_the_results": {"notes": ["Those differ slightly, which adds to the error of any difference between the runs, and can by itself fail a check.", "The shortest contact between the crystal's layers is Sr–Sr, which may be partly a chemical bond, unlike those in the van der Waals crystals of our tests.", "The remaining notes are on the crystal's structure and ground state.", "An estimate puts this formula's other structure higher. It rests on a stored DFT result in VASP's r²SCAN, shifted by a fit to the scale of our DFT code's r²SCAN+rVV10. Only the shift depends on a structure that a learned potential relaxed.", "The magnetic order is undecided, since no order with opposed spins was tried. DFT often gives a metal weak moments that the real one lacks, so this one's may not be real."]}, "run_times": {"this_property": ["Our DFT code, r²SCAN+rVV10 single point, 7 runs (3 atoms, 1,690 k-points, spin-polarised): 12 to 30 s each on 16 vCPUs (AMD EPYC), summing to 2.0 min.", "Our DFT code, r²SCAN+rVV10 single point, 2 runs (3 atoms, 169 k-points, spin-polarised, cell with vacuum): 30 to 43 s each on 4 vCPUs (AMD EPYC).", "Our DFT code, r²SCAN+rVV10 relaxation in a fixed cell, 3 runs (3 atoms, 169 k-points, spin-polarised, cell with vacuum, 3 steps): 31 to 35 s each on 16 vCPUs (AMD EPYC), summing to 99 s.", "Our DFT code, r²SCAN+rVV10 single point with band energies (3 atoms, 169 k-points, bands at 111 k-points, spin-polarised, cell with vacuum): 26 s on 16 vCPUs (AMD EPYC).", "Together these used 70 vCPU-minutes."]}}